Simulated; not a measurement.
{"formula": "Ba5CrN5", "space_group": "C2/m", "property": "pair of antisites", "of": {"defect": "Ba and Cr on each other's sites", "ends_as": "another defect, in which an exchanged atom lies far from the site that it was given", "charge": 0}, "method": {"name": "r²SCAN+rVV10 supercell, relaxed in a fixed cell", "program": "dft", "known_error": "It wasn't checked against measurement; in our tests larger cells changed it by up to 0.52 eV, and may change it by more where the two atoms aren't neighbours or leave their sites."}, "notes": ["Two nearby atoms of unlike elements, from among Ba and Cr, were exchanged in a supercell of 66 atoms that repeats every 11.3 Å, and all atoms were relaxed in the fixed cell.", "Only the neutral defect was calculated, though in a crystal with a gap a charged one may cost less.", "An element's sites are numbered in the order in which the structure lists them."], "caution": "Some of these results are doubtful; see the notes after them.", "values": {"energy_to_exchange_two_nearby_atoms_eV": 5.96}, "structure": {"cell": {"a": 10.524, "b": 11.676, "c": 9.368, "beta": 111.1}, "sites": [["Ba", "4i", 0.0758, 0, 0.2019], ["Ba", "4i", 0.3363, 0, 0.0065], ["Ba", "4i", 0.3873, 0, 0.6157], ["Ba", "8j", 0.1705, 0.2647, 0.7562], ["Cr", "4g", 0, 0.2424, 0], ["N", "4i", 0.3496, 0, 0.3111], ["N", "8j", 0.0589, 0.3281, 0.1622], ["N", "8j", 0.1299, 0.1535, 0.9922]], "relaxed_in": "r²SCAN+rVV10", "starting_structure": "a calculated one from the Materials Project"}, "ground_state": {"method": "r²SCAN+rVV10", "program": "dft", "energy_above_hull_meV_per_atom": 0, "magnetic_order": "none"}, "notes_on_the_results": {"notes": ["The cheapest pair is Ba1–Cr (3.34 Å), whose exchange takes 5.96 eV.", "The exchanged Cr ends 1.1 Å from the site that it was given, so the energy is that of what the swap turns into, and not of a plain pair of antisites. The distances that shorten by 0.4 Å or more, to under 3.6 Å, are 2 Cr–N from 2.88 to 1.69 Å, 1 Cr–N from 2.69 to 1.78 Å, 1 Ba–Cr from 3.80 to 3.07 Å, 1 Cr–N from 2.86 to 1.89 Å, 2 Ba–Cr from 3.75 to 3.31 Å, 1 Ba–N from 3.85 to 2.97 Å and 8 more, which may include new bonds. In all, 1 Cr, 2 Ba and 3 N move by 0.6 to 2.1 Å.", "The crystal's gap in r²SCAN+rVV10 is 0.21 eV, and the swap leaves no level deep in it, and no free electrons or holes.", "Its cell has spin, and the perfect supercell too gains 0.20 eV by a weak, widely spread spin density, so it is set against that state. That gain is on the relaxation's coarser k-points, and either cell may have a lower pattern of spins, so it is rough. It doesn't show that the real crystal is magnetic. One Ba lies 8.2 Å away, about as far as the supercell reaches, yet its bond to one N, which is 5.6 Å from the defect, goes from 2.88 to 3.01 Å. So the distortion may be that of the defect and its copies together, and a lone one's may differ. A learned potential (PET-OMat) gave DFT its first guesses, and found no other low minimum by pushing the atoms around this pair, leaving aside any in which it goes back. Also relaxed: Ba3–Cr (4.51 Å), 0.29 eV higher; Ba4–Cr (3.38 Å), 0.69 eV higher. Further pairs were relaxed only with that potential, which puts Ba2–Cr (3.48 Å) higher, though it can misrank them, but can't rule out Ba4–Cr (3.40 Å).", "The remaining notes are on the crystal's structure and ground state.", "In r²SCAN+rVV10, a gap as narrow as this crystal's is often half the real one, or less."]}, "run_times": {"this_property": ["The learned potential PET-OMat, relaxations of a supercell with an antisite pair (66 atoms, 5 defect positions): 1.8 min on 16 vCPUs (AMD EPYC).", "r²SCAN+rVV10 relaxation in a fixed cell, 9 runs (66 atoms, 6 k-points): from 43 s (7 steps) to 4.1 min (spin-polarised, 11 steps) on 16 vCPUs (AMD EPYC), summing to 16 min.", "r²SCAN+rVV10 single point, 11 runs: from 13 s (22 atoms, 108 k-points) to 5.2 min (66 atoms, 36 k-points, spin-polarised) on 16 vCPUs (AMD EPYC), summing to 21 min.", "r²SCAN+rVV10 single point (22 atoms, 18 k-points): 14 s on 4 vCPUs (AMD EPYC).", "r²SCAN+rVV10 single point, 2 runs (66 atoms, 6 k-points): 2.9 min and 13 min (spin-polarised) on 4 vCPUs (Intel Xeon).", "Together these used 11 vCPU-hours.", "Its runs, timed or not, include those on the perfect crystal."]}}